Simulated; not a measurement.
{"formula": "C12H6Br2Cu2FeN8", "space_group": "C2/c", "property": "orbital make-up of the electronic states", "method": {"name": "r²SCAN+rVV10, with Löwdin's projections of the states", "program": "our DFT code", "known_error": "In our tests on 61 crystals, our DFT code and VASP agreed within 0.05 eV on a centre and 1 point on a share nine times in ten, but another choice of orbitals often changes a share by 10 to 60% of itself, and typically moves a centre by 0.1 eV, or by 0.3 for an early metal's d and 0.7 for a metal's p."}, "notes": ["Our DFT code projects the states on free atoms' orbitals, made orthogonal by Löwdin's method, and our own script averages over energy, so counts and shares are approximate.", "A shell's centre is the mean energy of the middle 80% of its filled states, over all its element's atoms, and its marks are the means around their 10% and 90% points. Its count includes its share of the bonds, so a formally empty shell has one too.", "What a shell has below the lowest energy that is counted, as in the 2s bands of N, O and F, is left out, so its count can be short.", "Energies are from the valence-band top, and states are counted down to −12 eV. A shell may have gaps between its marks, so its centre is a mean and needn't be a level. Weight in a distant band can pull a mark far out, and the centre too.", "The shares of the highest filled and the lowest empty state are means over any states that are degenerate with them. Those within 0.3 eV can differ, since a flatter band nearby can outweigh that state.", "The rest of the states lies in shells that aren't named, such as most elements' outer s, or in no orbital, as between the atoms. Most metals' empty p shells aren't projected on, so their neighbours' counts and shares take in part of that weight.", "These states are calculated without spin–orbit coupling, which would split Br 4p.", "The remaining notes are on the crystal's structure and ground state.", "r²SCAN+rVV10 puts Cu's and Ag's filled d levels too high, so such a compound's gap is typically 0.6 to 1.1 eV too narrow, and can close."], "caution": "The crystal's structure or ground state is in some doubt; see the notes after the results.", "values": {"filled_shells": {"Cu 3d": {"electrons_per_atom": 9.6, "centre_eV": -1.72, "lower_mark_eV": -4.5, "upper_mark_eV": -0.5}, "Fe 3d": {"electrons_per_atom": 6.5, "centre_eV": -1.44, "lower_mark_eV": -6.2, "upper_mark_eV": -0.2}, "C 2p": {"electrons_per_atom": 2.4, "centre_eV": -5.7, "lower_mark_eV": -9.5, "upper_mark_eV": -2.5}, "N 2p": {"electrons_per_atom": 3.4, "centre_eV": -5.4, "lower_mark_eV": -8.9, "upper_mark_eV": -2.7}, "H 1s": {"electrons_per_atom": 0.6, "centre_eV": -7.45, "lower_mark_eV": -9.9, "upper_mark_eV": -5.0}, "Br 4p": {"electrons_per_atom": 4.9, "centre_eV": -3.64, "lower_mark_eV": -6.9, "upper_mark_eV": -2.3}}, "shares_within_0.3_eV_of_the_valence_band_top_percent": {"Cu 3d": 38, "Fe 3d": 36, "C 2p": 10, "N 2p": 7, "Br 4p": 1, "the rest": 9}, "shares_within_0.3_eV_of_the_conduction_band_bottom_percent": {"N 2p": 52, "C 2p": 40, "Cu 3d": 2, "Br 4p": 2, "Fe 3d": 1, "the rest": 4}, "shares_of_the_highest_filled_state_percent": {"Fe 3d": 46, "Cu 3d": 30, "C 2p": 9, "N 2p": 5, "the rest": 10}, "shares_of_the_lowest_empty_state_percent": {"N 2p": 51, "C 2p": 40, "Cu 3d": 3, "Br 4p": 1, "the rest": 5}}, "structure": {"cell": {"a": 13.172, "b": 9.22, "c": 12.991, "beta": 92.11}, "sites": [["Cu", "8f", 0.0665, 0.1192, 0.6882], ["Fe", "4c", 0.25, 0.25, 0], ["C", "8f", 0.0804, 0.1621, 0.8453], ["C", "8f", 0.1218, 0.3389, 0.5273], ["C", "8f", 0.1393, 0.0403, 0.1397], ["C", "8f", 0.1455, 0.4225, 0.6903], ["C", "8f", 0.1521, 0.4717, 0.489], ["C", "8f", 0.1765, 0.4451, 0.1539], ["N", "8f", 0.119, 0.3116, 0.6277], ["N", "8f", 0.1419, 0.2079, 0.9041], ["N", "8f", 0.1845, 0.1291, 0.0967], ["N", "8f", 0.1821, 0.4209, 0.0521], ["H", "8f", 0.1439, 0.4003, 0.7719], ["H", "8f", 0.1561, 0.4898, 0.4073], ["H", "8f", 0.1994, 0.3578, 0.2052], ["Br", "8f", 0.087, 0.1917, 0.4321]], "relaxed_in": "r²SCAN+rVV10", "starting_structure": "a measured one from the Crystallography Open Database"}, "ground_state": {"method": "r²SCAN+rVV10", "program": "our DFT code", "energy_above_hull_meV_per_atom": 336, "magnetic_order": "none"}, "notes_on_the_results": {"notes": ["The remaining notes are on the crystal's structure and ground state.", "Its volume ends 6% smaller than in the measured structure from which it began."]}, "run_times": {"this_property": ["Our DFT code, r²SCAN+rVV10 single point with density of states (62 atoms, 48 k-points, 320-point k-mesh for the density of states): 3.7 min on 16 vCPUs (AMD EPYC)."]}}